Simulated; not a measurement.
{"formula": "C12H32S2Si4", "space_group": "P-1", "property": "refractive index and optical absorption", "method": {"name": "r²SCAN+rVV10 by independent particles, moved to HSE06's gap, without excitons, local fields, phonons or spin–orbit coupling", "program": "dft", "known_error": "In our tests on three crystals of molecules or rare-gas atoms the refractive index was 6 to 9% too high, partly because their relaxed cells are denser than the measured ones."}, "notes": ["The onsets rest on HSE06's gap, which is too narrow in such crystals, and leave out excitons, which lower a real edge and so take back much of that error, or reverse it. In our two tests, that gap lay 0.3 and 0.4 eV above the measured edge of absorption.", "Coordinates of k are in the reciprocal axes of the conventional cell.", "The remaining notes are on the crystal's structure and ground state.", "In a crystal of molecules, the gap in r²SCAN+rVV10 was typically 35 to 45% narrower than by G₀W₀ in our tests."], "structure": {"cell": {"a": 6.145, "b": 7.845, "c": 11.075, "alpha": 103.46, "beta": 93.32, "gamma": 107.71}, "sites": [["Si", "2i", 0.134, 0.3868, 0.2127], ["Si", "2i", 0.1586, 0.1413, 0.2942], ["C", "2i", 0.0412, 0.556, 0.3307], ["C", "2i", 0.0899, 0.7082, 0.9325], ["C", "2i", 0.1183, 0.9719, 0.6499], ["C", "2i", 0.2291, 0.9614, 0.1703], ["C", "2i", 0.4013, 0.2314, 0.4281], ["C", "2i", 0.421, 0.5116, 0.1716], ["H", "2i", 0.0024, 0.656, 0.286], ["H", "2i", 0.1127, 0.5118, 0.6317], ["H", "2i", 0.1084, 0.0901, 0.6163], ["H", "2i", 0.1789, 0.631, 0.4093], ["H", "2i", 0.154, 0.5991, 0.9499], ["H", "2i", 0.154, 0.8739, 0.5723], ["H", "2i", 0.2348, 0.8193, 0.9165], ["H", "2i", 0.2648, 0.0223, 0.7245], ["H", "2i", 0.3156, 0.8831, 0.2139], ["H", "2i", 0.3468, 0.0333, 0.1138], ["H", "2i", 0.3723, 0.3357, 0.5041], ["H", "2i", 0.4113, 0.6224, 0.1294], ["H", "2i", 0.4201, 0.1195, 0.4666], ["H", "2i", 0.4845, 0.4182, 0.1047], ["H", "2i", 0.4356, 0.7045, 0.6033], ["H", "2i", 0.449, 0.425, 0.7452], ["S", "2i", 0.0284, 0.1936, 0.933]], "relaxed_in": "r²SCAN+rVV10", "starting_structure": "a measured one from the Crystallography Open Database"}, "values": {"refractive_index_at_long_wavelengths": 1.68, "electronic_permittivity": 2.82, "refractive_index_at_589_nm": 1.7, "refractive_index_at_589_nm_by_polarisation": {"at 25° from b": 1.68, "at 15° from a": 1.69, "at 42° from c": 1.74}, "birefringence_at_long_wavelengths": 0.062, "birefringence_at_589_nm": 0.066, "abbe_number": 42, "onset_of_direct_absorption_at_1_per_μm_eV": 5.26, "onset_above_band_gap_eV": 0.3, "onset_of_direct_absorption_at_10_per_μm_eV": 6.54, "direct_absorption_at_589_nm_per_μm": 0, "efficiency_of_an_ideal_solar_cell_0.5_μm_thick_by_direct_absorption_percent": 0.0}, "ground_state": {"method": "r²SCAN+rVV10", "program": "dft", "energy_above_hull_meV_per_atom": 116, "magnetic_order": "none"}, "notes_on_the_results": {"notes": ["Every transition is moved up by 0.92 eV, which makes the least direct gap 5.16 eV, as in HSE06. The band gap in HSE06 is 4.95 eV, and without phonons nothing is absorbed between the two.", "The transition across r²SCAN+rVV10's least direct gap, at a point near k = (−0.01, 0.25, 0.38), is weak: its Kane energy 2|p|²/m is 0.02 eV, as a mean over polarisations. The first transition at that point whose mean Kane energy is 1 eV or more lies 1.81 eV higher.", "Some polarisation reaches 1 per μm at 5.22 eV, and at 5.53 eV all of them do, a spread of 0.31 eV. The first polarisation lies at 33° from b and the last at 29° from a, 89° apart. In between, the strongest absorption falls back to 1.9 per μm, at 5.41 eV.", "Up to 12 eV, the mean ε₂, smoothed by 0.1 eV, has peaks of 4.2 at 8.7 eV and 4.1 at 10.6 eV.", "The remaining notes are on the crystal's structure and ground state.", "Its volume ends 5% smaller than in the measured structure from which it began. The calculation leaves out thermal and zero-point expansion."]}, "run_times": {"this_property": ["HSE06 single point with band energies (50 atoms, 18 k-points, bands at 9 k-points): 26 s on 16 vCPUs (AMD EPYC).", "r²SCAN+rVV10 single point with independent-particle optics (50 atoms, 40 k-points, 20-point k-mesh for the optics, 174 bands, k·p interpolation between the k-points): 37 s on 16 vCPUs (AMD EPYC).", "r²SCAN+rVV10 single point with independent-particle optics (50 atoms, 40 k-points, 1 k-point for the optics, 76 empty bands): 27 s on 16 vCPUs (AMD EPYC).", "Together these used 24 vCPU-minutes."]}}